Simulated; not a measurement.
{"formula": "Rb3CePu2O9", "space_group": "Cm", "property": "orbital make-up of the electronic states", "method": {"name": "r²SCAN+U (U = 1 eV on Ce and 1 eV on Pu), with Löwdin's projections of the states", "program": "dft", "known_error": "We haven't tested it with a U on an f shell, and without a U another choice of orbitals often changes a share by 10 to 60% of itself, and typically moves a centre by 0.1 eV, or by 0.3 for an early metal's d and 0.7 for a metal's p."}, "notes": ["The DFT code projects the states on free atoms' orbitals, made orthogonal by Löwdin's method, and our own script averages over energy, so counts and shares are approximate.", "A shell's centre is the mean energy of the middle 80% of its filled states, over all its element's atoms, and its marks are the means around their 10% and 90% points. Its count includes its share of the bonds, so a formally empty shell has one too.", "What a shell has below the lowest energy that is counted, as in the 2s bands of N, O and F, is left out, so its count can be short.", "Energies are from the valence-band top, and states are counted down to −12 eV, or −17 for Rb 4p. A shell may have gaps between its marks, so its centre is a mean and needn't be a level. Weight in a distant band can pull a mark far out, and the centre too.", "The U lowers the filled states of the shell that it acts on and raises the empty ones, so these figures depend on its size.", "In reality the 5f states of Pu are much changed by spin–orbit coupling and by correlation, which are left out, so their figures are only a rough guide.", "The shares of the highest filled and the lowest empty state are means over any states that are degenerate with them. Those within 0.3 eV can differ, since a flatter band nearby can outweigh that state.", "The rest of the states lies in shells that aren't named, such as most elements' outer s, or in no orbital, as between the atoms. Most metals' empty p shells aren't projected on, so their neighbours' counts and shares take in part of that weight.", "The d shells of Ce and Pu are wide enough to take in part of the neighbours' states, so their weight in the filled states can be too high.", "These states are calculated without spin–orbit coupling, which would split Ce 4f and Rb 4p.", "The remaining notes are on the crystal's structure and ground state.", "In our tests on UO₂, CeO₂ and CeF₃, the gap in r²SCAN+U was about 1 to 3 eV too narrow (against the measured gaps in Chen and Kaltsoyannis, J. Phys. Chem. C 126, 11426, 2022; Lukens et al., Chemical Science, 2023; and Itoh et al., Journal of Luminescence, 2009).", "With spin–orbit coupling a gap in r²SCAN+U is usually too narrow, so it needn't be nearer the real one than the gap without.", "r²SCAN+U can choose the wrong magnetic order, or give one to a crystal that really has none.", "With a U, an order of the f orbitals can distort a crystal far more than it really does."], "caution": "The crystal's structure or ground state is in some doubt; see the notes after the results.", "values": {"filled_shells": {"Rb 4p": {"electrons_per_atom": 5.9, "centre_eV": -9.39, "lower_mark_eV": -9.5, "upper_mark_eV": -9.1}, "Ce 5d": {"electrons_per_atom": 1.5, "centre_eV": -2.71, "lower_mark_eV": -5.0, "upper_mark_eV": -1.4}, "Ce 4f": {"electrons_per_atom": 0.9, "centre_eV": -1.6, "lower_mark_eV": -2.7, "upper_mark_eV": -0.6}, "Pu 6d": {"electrons_per_atom": 1.6, "centre_eV": -3.35, "lower_mark_eV": -6.0, "upper_mark_eV": -2.1}, "Pu 5f": {"electrons_per_atom": 4.8, "centre_eV": -1.78, "lower_mark_eV": -3.2, "upper_mark_eV": -0.2}, "O 2p": {"electrons_per_atom": 4.6, "centre_eV": -2.32, "lower_mark_eV": -3.8, "upper_mark_eV": -0.9}}, "shares_within_0.3_eV_of_the_valence_band_top_percent": {"Pu 5f": 52, "O 2p": 40, "Ce 4f": 2, "Ce 5d": 1, "Pu 6d": 1, "the rest": 4}, "shares_within_0.3_eV_of_the_conduction_band_bottom_percent": {"Pu 5f": 73, "O 2p": 17, "Ce 4f": 5, "Ce 5d": 1, "Pu 6d": 1, "the rest": 3}, "shares_of_the_highest_filled_state_percent": {"Pu 5f": 54, "O 2p": 37, "Ce 5d": 2, "Ce 4f": 1, "Pu 6d": 1, "the rest": 5}, "shares_of_the_lowest_empty_state_percent": {"Pu 5f": 80, "O 2p": 12, "Ce 4f": 4, "Pu 6d": 1, "Ce 5d": 1, "the rest": 2}}, "structure": {"cell": {"a": 10.717, "b": 6.166, "c": 7.55, "beta": 90.03}, "sites": [["Rb", "2a", 0, 0, 0], ["Rb", "2a", 0.3311, 0, 0.6648], ["Rb", "2a", 0.6643, 0, 0.3358], ["Ce", "2a", 0.0057, 0, 0.5028], ["Pu", "2a", 0.3303, 0, 0.1657], ["Pu", "2a", 0.6637, 0, 0.8342], ["O", "2a", 0.1602, 0, 0.326], ["O", "2a", 0.5194, 0, 0.9891], ["O", "2a", 0.8084, 0, 0.6817], ["O", "4b", 0.0755, 0.2456, 0.6712], ["O", "4b", 0.2589, 0.2283, 0.0083], ["O", "4b", 0.4053, 0.2267, 0.3199]], "relaxed_in": "r²SCAN+U (U = 1 eV on Ce and 1 eV on Pu)", "starting_structure": "a calculated one from the Alexandria database"}, "ground_state": {"method": "r²SCAN+U", "program": "dft", "energy_above_hull_meV_per_atom": 58, "magnetic_order": "antiferromagnetic"}, "notes_on_the_results": {"notes": ["The highest energy at which Rb 4p holds most of the states is −9.25 eV, and the next band begins 4.60 eV above that.", "The remaining notes are on the crystal's structure and ground state.", "The crystal's relaxation began in space group P-3m1 with 15 atoms in the primitive cell, and didn't keep that symmetry.", "The ground state's moments on plutonium are the spins alone, without the orbital moments that spin–orbit coupling brings. The real moments on plutonium, and their order, may be quite different, or they may vanish.", "The electrons with a U may settle in several states, and this is the lowest that a search found in this cell."]}, "run_times": {"this_property": ["r²SCAN+U single point with density of states (30 atoms, 48 k-points, 432-point k-mesh for the density of states, spin-polarised): 8.4 min on 16 vCPUs (AMD EPYC)."]}}